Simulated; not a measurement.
{"material": "amorphous Zn₅₅Sn₃₀In₁₅ oxide", "nominal_atomic_percent": {"In": 6.32, "O": 57.89, "Sn": 12.63, "Zn": 23.16}, "how_its_cells_were_made": "The learned potential PET-MAD-S 1.6 cooled 6 melts of about 97 atoms (starting temperature 3300 to 3500 K) at 72 to 230 K/ps, with its pressure corrected to DFT's, to 45% of their starting temperature, and then to 300 K in a few ps. VASP, in r²SCAN+rVV10 without spin, then relaxed each glass's atoms and volume at 0 K. Springs kept the hot anions from pairing. So fast a quench leaves more disorder than a real glass has, and the composition may really crystallise or unmix.", "cell": "Number 5 of 6. One cell's values scatter about the glass's.", "atoms_in_the_cell": {"In": 6, "O": 55, "Sn": 12, "Zn": 22}, "structure": {"method": "A learned potential's quench, last relaxed in r²SCAN+rVV10 by our DFT code.", "cubic_cell_side_angstrom": 10.659, "positions_angstrom": {"In": [[10.6, 1.3, 4.38], [6.75, 3.51, 8.48], [9.66, 9.22, 6.46], [7.37, 9.51, 3.48], [1.77, 6.79, 0.78], [4.45, 8.79, 5.58]], "O": [[10.31, 6.31, 10.6], [2.97, 9.44, 0.52], [6.93, 2.22, 3.98], [8.28, 7.49, 6.08], [10.43, 5.01, 5.94], [0.44, 3.75, 8.5], [6.68, 2.47, 1.03], [5.27, 7.57, 10.21], [10.57, 0.18, 7.64], [5.57, 8.1, 3.8], [3.02, 1.65, 0.55], [2.7, 6.9, 9.51], [4.5, 4.24, 0.55], [4.99, 10.25, 9.1], [3.65, 7.04, 1.73], [3.7, 0.01, 6.35], [2.12, 5.21, 3.95], [6.13, 9.37, 1.51], [8.9, 8.49, 0.6], [7.78, 10.62, 9.82], [7.74, 5.06, 4.41], [2.68, 4.57, 6.61], [3.03, 7.34, 6.57], [7.37, 6.1, 1.35], [8.3, 0.25, 2.17], [6.14, 10.48, 4.98], [0.25, 7.49, 5.02], [1.46, 2.03, 5.8], [8.44, 7.68, 3.37], [0.86, 9.99, 5.37], [7.65, 7.76, 8.89], [2.24, 9.56, 8.59], [2.17, 2.73, 2.99], [4.12, 0.2, 2.79], [6.64, 2.72, 6.54], [0.73, 10.56, 2.76], [7.9, 10.45, 7.17], [1.46, 4.7, 0.96], [8.64, 2.63, 8.7], [5.65, 8.28, 7.27], [4.44, 2.83, 4.96], [9.29, 2.27, 5.84], [0.08, 0.46, 10.52], [0.53, 7.92, 2.02], [5.66, 5.72, 5.89], [2.48, 1.5, 8.43], [5.42, 4.9, 3.19], [8.95, 10.46, 4.76], [10.0, 2.59, 2.88], [10.01, 5.54, 3.0], [5.55, 5.38, 8.47], [10.49, 7.92, 7.9], [8.11, 5.01, 7.71], [3.02, 8.6, 3.9], [5.14, 2.37, 8.92]], "Sn": [[1.75, 0.31, 6.87], [9.57, 3.7, 7.21], [9.33, 6.84, 1.69], [1.08, 8.8, 3.75], [1.97, 0.37, 10.09], [3.83, 8.65, 9.5], [6.91, 6.59, 7.31], [6.78, 9.55, 8.49], [6.13, 3.93, 4.92], [9.3, 6.23, 4.81], [4.3, 8.91, 2.28], [7.61, 1.14, 5.67]], "Zn": [[4.88, 2.26, 0.12], [2.92, 3.53, 1.41], [1.58, 5.99, 5.65], [6.96, 7.87, 0.41], [6.93, 0.44, 0.79], [4.94, 1.19, 4.18], [4.11, 5.69, 7.07], [9.88, 10.2, 1.32], [2.64, 3.41, 4.83], [0.3, 4.56, 10.11], [6.66, 6.48, 3.41], [4.47, 1.08, 7.76], [1.64, 7.64, 7.85], [2.4, 0.93, 2.43], [9.36, 0.85, 9.01], [3.72, 5.75, 3.18], [0.61, 4.08, 2.83], [8.19, 2.25, 2.49], [4.55, 5.78, 10.11], [9.54, 7.79, 9.49], [2.05, 3.2, 7.64], [6.29, 4.38, 1.48]]}}, "density": {"method": "The volume that VASP's r²SCAN+rVV10 gave after the learned potential's quench.", "known_error": "It was 4% from the measured density (root mean square) in 45 oxide glasses and dense films.", "g_per_cm3": 6.08}, "thermal_conductivity": {"method": "Calculated by the harmonic theory of Allen and Feldman, in r²SCAN+rVV10 without spin, by our plane-wave PAW DFT code. That relaxed the cell's atoms again at its volume, to 0.003 eV/Å, and found its force constants by perturbation theory, at 500 eV and Γ. They were interpolated to 4×4×4 wavevectors, with the long-ranged forces of the Born charges. A mode's diffusivity sums its couplings to the others by the heat flux, and we gave that sum's delta function a Gaussian's standard deviation of 1 meV, which is four spacings of the lower half of the modes. The modes have Bose–Einstein statistics, and the structure is frozen at every temperature. Anharmonicity, the long free paths of sound waves, any electrons' heat and a film's interfaces are left out.", "known_error": "It usually reads low, and it failed its check on films. For about 55 bulk oxide glasses at room temperature, it gave a median 0.8 of the measured value, and 0.65 to 1.1 for eight in ten. About a quarter of those were measured as diffusivities, which we multiplied by our own heat capacities. For 19 oxide and nitride films the median was 0.8 too, but that range was 0.5 to 1.6, and it predicted the changes between one laboratory's films no better than assuming none. In–Zn and In–Ga–Zn oxides read 0.45 to 0.75, and no oxide of Hf or Zr could be checked. Other temperatures are nearly unchecked, and the cold values can be much lower still, as Si₃N₄'s was at 100 K.", "at_300_k_w_per_m_k": 0.786, "along_x_y_and_z_at_300_k_w_per_m_k": [0.869, 0.781, 0.708], "by_temperature_w_per_m_k": {"100 K": 0.453, "150 K": 0.59, "200 K": 0.681, "250 K": 0.743, "300 K": 0.786, "400 K": 0.837, "500 K": 0.865, "600 K": 0.881}}, "dielectric_response": {"method": "Perturbation theory in r²SCAN+rVV10 by our DFT code, on a shifted 2×2×2 mesh, with the ions' part from the harmonic modes at Γ. One soft mode can dominate that part in a cell.", "known_error": "These weren't themselves checked against measurements. In 356 oxide cells both constants were a median 2% above those of a method in VASP, whose static constant erred by about 25% against measured oxides. That one was 1.6 to 1.8 times too high for five of nine films with much La or Zr, and only 0.4 to 0.6 of the four highest measured constants, those of Nb₂O₅, SrTa₂O₆, LaLuO₃ and a bismuth borate.", "electronic_dielectric_constant": 4.32, "static_dielectric_constant": 13.5, "mean_born_charges_e": {"In": 3.3, "O": -2.06, "Sn": 3.9, "Zn": 2.13}}, "notes_on_the_results": {"remarks": ["2 of the 6 melts showed Bragg peaks at first, and ended amorphous only when cooled again, faster."]}, "run_times": ["r²SCAN+rVV10 relaxation, perturbation theory with a field and Allen–Feldman sums in our DFT code (95 atoms): 456 s on 16 vCPUs (AMD EPYC)."]}